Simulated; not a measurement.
{"formula": "Ru2P", "space_group": "Pnma", "property": "relaxed structure and formation energy", "method": {"name": "r²SCAN", "program": "dft", "known_error": "On compounds other than oxides and halides in our tests, it missed measured formation enthalpies by 0.06 eV per atom and volumes by 1.6% on average. Its competing phases and elements may have used any of our builds. Put on one zero, their energies agreed within 0.13 meV per atom in nine of ten, but about one magnetic run in fifty ended in another state."}, "notes": ["A learned potential took the relaxation's first steps, and DFT finished it. No distortion of lower symmetry was looked for, except any that an order of spins or orbitals brings, so the crystal may be unstable against one.", "The hull is built from a list of measured and predicted phases of these elements, in the same method. Most of those were relaxed by a learned potential and then loosely by DFT, which in a few left the potential's cell as it was.", "In our tests the cohesive energies of 22 transition metals missed by 0.4 eV per atom on average, and a compound carries its elements' errors in proportion.", "The states at the Fermi level are averaged over about 0.1 eV.", "A label such as Ru1 counts that element's sites, in the structure's order.", "The formation energy is relative to hcp Ru and black P (measured enthalpies usually start from red P or else from white P, which lies higher)."], "caution": "Some of these results are doubtful; see the notes after them.", "structure": {"cell": {"a": 5.842, "b": 3.86, "c": 6.992}, "sites": [["Ru", "4c", 0.0133, 0.25, 0.1503], ["Ru", "4c", 0.1387, 0.25, 0.5788], ["P", "4c", 0.2502, 0.25, 0.8891]], "relaxed_in": "r²SCAN", "before_relaxation": {"source": "a measured one from the Crystallography Open Database", "space_group": "Pnma", "cell": {"a": 5.902, "b": 3.859, "c": 6.896}, "sites": [["Ru", "4c", 0.022, 0.25, 0.1586], ["Ru", "4c", 0.1415, 0.25, 0.5736], ["P", "4c", 0.2545, 0.25, 0.8865]]}}, "values": {"formation_energy_eV_per_atom": -0.443, "energy_above_hull_meV_per_atom": 21, "cohesive_energy_eV_per_atom": 5.77, "band_gap_eV": 0.0, "states_at_fermi_level_per_eV_per_atom": 0.67, "unenhanced_sommerfeld_coefficient_mJ_per_K2_per_mol_of_atoms": 1.59, "density_g_per_cm3": 9.82, "volume_Å3_per_atom": 13.14, "magnetic_order": "none", "dimensions_of_bonding": 3, "is_polar": false, "nearest_neighbours_Å": {"Ru–P": 2.26}, "neighbours": {"Ru1": "5 P (1 at 2.29, 2 at 2.48 and 2 at 2.90 Å) and 8 Ru at 2.71 to 3.08 Å", "Ru2": "4 P (1 at 2.26, 1 at 2.28 and 2 at 2.43 Å) and 8 Ru at 2.71 to 3.08 Å [RuP₄ tetrahedron, angles 101 to 116°]", "P": "9 Ru (7 at 2.26 to 2.48 and 2 at 2.90 Å)"}, "lowest_mixture_of_other_formulas": [{"formula": "Ru3P2", "space_group": "P-3m1", "share_of_atoms": 0.833, "formation_energy_eV_per_atom": -0.557, "structure_is_from": "Alexandria"}, {"formula": "Ru", "share_of_atoms": 0.167}], "energy_above_that_mixture_meV_per_atom": 21}, "measured": ["Measured at an unlisted temperature: a = 5.902 Å, b = 3.859 Å and c = 6.896 Å (Wyckoff, Crystal Structures, volume 1, 1963; COD 9009203). The relaxed volume is 0.4% larger. In the measured cell, the relaxed fractional coordinates put every atom within 0.08 Å of its measured place.", "Measured: density 9.855 g/cm³ (x-ray).", "Measured: volume 13.09 Å³/atom (diffraction)."], "notes_on_the_results": {"notes": ["Through its 5 P, Ru1 shares edges with 12 Ru, and corners with 16 Ru (Ru–P–Ru 122 to 147°). Through its 4 P, Ru2 shares edges with 8 Ru, and corners with 16 Ru (Ru–P–Ru 105 to 147°).", "Learned potentials relaxed some other structures of this formula and put them higher, and DFT didn't calculate them, so one may still be lower. The nearest is in space group P-62m, and is estimated to lie about 50 meV per atom higher.", "The relaxed crystal is itself among the listed phases, one from the Materials Project, and the Materials Project or the COD lists a sample in its space group.", "No lower state came from starting with parallel or opposed spins."]}, "run_times": {"relaxation_and_ground_state": ["r²SCAN single point, 10 runs (12 atoms): from 7 s (210 k-points, light settings) to 27 s (210 k-points, spin-polarised, light settings) on 4 vCPUs (AMD EPYC), summing to 2.6 min.", "r²SCAN single point, 3 runs (spin-polarised, light settings): from 8 s (12 atoms, 210 k-points) to 20 s (24 atoms, 120 k-points) on 16 vCPUs (AMD EPYC), summing to 46 s.", "r²SCAN relaxation (12 atoms, 240 k-points, 6 steps): 10 s on 16 vCPUs (AMD EPYC).", "r²SCAN single point with band energies (12 atoms, 280 k-points, bands at 256 k-points): 10 s on 16 vCPUs (AMD EPYC).", "Together these used 28 vCPU-minutes."]}}